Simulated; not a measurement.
{"formula": "MgPtO3", "space_group": "R3c", "property": "Seebeck coefficient against doping and temperature", "of": {"carriers": "electrons"}, "method": {"name": "Boltzmann equation at a constant relaxation time, on HSE06's bands with spin–orbit coupling, as our own script fitted them to its levels and r²SCAN's", "program": "The DFT code and BoltzTraP2 26.3.1", "known_error": "In our only tests with gaps over 1 eV in r²SCAN, on three oxides and TiCoSb, whose gaps reach 2.2 eV, it fell short of all 14 measured coefficients, typically by a third."}, "notes": ["BoltzTraP2 interpolated the bands from 222 k-points that symmetry leaves distinct, and misses further points near the edges by about 2 meV.", "Each mass is that of one parabolic band with as many electrons and the same conductivity or Seebeck coefficient.", "The values without an axis are for grains of all orientations side by side.", "While one sign of carrier conducts, the coefficient depends on how the relaxation time changes with energy, and not on its length. The second set of values has scattering in proportion to the density of states, which in doped crystals missed measurements by more, nearly always falling short, and sometimes had the wrong sign.", "Doping only moves the Fermi level in the static crystal's bands, which is crude at 10²¹ per cm³. Phonon drag and polarons are left out, and whether the crystal can be so doped or so heated isn't calculated.", "The remaining notes are on the crystal's structure and ground state.", "In our tests on compounds of Rh, Ir, Pd, Pt or Au with oxygen or a halogen, the gap in r²SCAN was typically 30 to 50% narrower than HSE06's, which may itself be too wide."], "caution": "Some of these results are doubtful; see the notes after them.", "values": {"net_doping_per_cm3": [1e+18, 1e+19, 1e+20, 1e+21], "seebeck_coefficient_microvolt_per_K": {"300 K": [-682, -485, -290, -122], "600 K": [-773, -575, -378, -188], "900 K": [-817, -618, -420, -225]}, "seebeck_coefficient_with_scattering_by_density_of_states_microvolt_per_K": {"300 K": [-617, -420, -229, -82], "600 K": [-721, -523, -328, -151], "900 K": [-779, -581, -384, -197]}, "seebeck_coefficient_by_axis_microvolt_per_K": {"a": {"300 K": [-680, -482, -288, -120], "600 K": [-770, -572, -375, -185], "900 K": [-813, -615, -416, -221]}, "c": {"300 K": [-690, -492, -297, -126], "600 K": [-781, -583, -386, -196], "900 K": [-826, -628, -430, -235]}}, "conductivity_over_relaxation_time_1e18_per_ohm_m_s": {"300 K": [0.018, 0.18, 1.8, 18], "600 K": [0.018, 0.18, 1.8, 17], "900 K": [0.017, 0.17, 1.7, 16]}, "conductivity_over_relaxation_time_by_axis_1e18_per_ohm_m_s": {"a": {"300 K": [0.021, 0.21, 2.1, 20], "600 K": [0.019, 0.19, 1.9, 19], "900 K": [0.018, 0.18, 1.8, 18]}, "c": {"300 K": [0.014, 0.14, 1.4, 14], "600 K": [0.014, 0.14, 1.4, 14], "900 K": [0.014, 0.14, 1.4, 14]}}, "fermi_level_above_the_conduction_band_bottom_eV": {"300 K": [-0.14, -0.08, -0.01, 0.08], "600 K": [-0.33, -0.21, -0.09, 0.05], "900 K": [-0.55, -0.37, -0.19, 0.01]}, "conductivity_mass_in_electron_masses": {"300 K": [1.5, 1.5, 1.5, 1.6], "600 K": [1.6, 1.6, 1.6, 1.6], "900 K": [1.7, 1.7, 1.7, 1.7]}, "seebeck_mass_in_electron_masses": {"300 K": [4.3, 4.3, 4.4, 4.6], "600 K": [4.4, 4.4, 4.4, 4.3], "900 K": [4.1, 4.1, 4.1, 4.0]}, "highest_power_factor_over_relaxation_time_1e10_W_per_m_K2_s": {"300 K": 27, "600 K": 61, "900 K": 82}, "doping_at_that_power_factor_per_cm3": {"300 K": 9e+20, "600 K": 1e+21, "900 K": 1e+21}, "seebeck_coefficient_at_that_power_factor_microvolt_per_K": {"300 K": -129, "600 K": -188, "900 K": -225}, "gap_of_these_bands_eV": 2.71}, "structure": {"cell": {"a": 5.149, "c": 13.722}, "sites": [["Mg", "6a", 0, 0, 0], ["Pt", "6a", 0, 0, 0.2027], ["O", "18b", 0.0348, 0.3631, 0.273]], "relaxed_in": "r²SCAN", "starting_structure": "a calculated one from the Open Quantum Materials Database"}, "ground_state": {"method": "r²SCAN", "program": "dft", "energy_above_hull_meV_per_atom": 21, "magnetic_order": "none"}, "notes_on_the_results": {"notes": ["The bands are r²SCAN's, corrected by a fit to HSE06's own levels at 42 k-points. Near the edges the fit misses a point that is left out of it by about 7 meV, on average.", "The bands have a gap of 2.71 eV, against a gap of 1.52 eV in r²SCAN with spin–orbit coupling.", "Within 0.3 eV of their bottom, the conduction bands have minima at the zone-boundary point k = (0, 0.5, 1) (3 valleys) and at Γ (one valley, in one spin–orbit branch, 0.25 eV higher). Here k is in the reciprocal axes of the conventional cell. Valleys with a barrier of under 15 meV between them count as one. Where the coupling parts the spins, a valley that is named for a point may lie beside it.", "The highest power factor is sought among the dopings of 10¹⁷ to 10²¹ per cm³ that give the coefficient the carriers' own sign, and leave the Fermi level within 0.5 eV of the gap. At 600 and 900 K it is still rising at one of those limits."]}, "run_times": {"this_property": ["r²SCAN+SOC single point with band energies, 3 runs (10 atoms, 108 k-points): from 12 s (bands at 94 k-points) to 20 s (bands at 93 k-points) on 16 vCPUs (Intel Xeon), summing to 46 s.", "r²SCAN+SOC single point with band energies, 4 runs (10 atoms, 108 k-points): from 13 s (bands at 5 k-points) to 36 s (bands at 17 k-points) on 4 vCPUs (Intel Xeon), summing to 95 s.", "Gaussian-process model of a hybrid's correction to the bands, 3 runs: 2 s each on 4 vCPUs (Intel Xeon), summing to 6 s.", "HSE06+SOC single point with band energies, 2 runs (10 atoms, 50 k-points, light settings): 77 s (bands at 14 k-points) and 90 s (bands at 18 k-points) on 16 vCPUs (Intel Xeon).", "BoltzTraP2, band interpolation and Boltzmann transport (10 atoms, 14 bands, 222 irreducible k-points): 10 s on 4 vCPUs (Intel Xeon).", "BoltzTraP2, band interpolation and search for valleys (10 atoms, 14 bands, 222 irreducible k-points): 3 s on 4 vCPUs (Intel Xeon).", "Together these used 64 vCPU-minutes."]}}